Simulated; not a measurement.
{"formula": "HfZrO4", "space_group": "P-1", "property": "a dopant's or impurity's charge states, levels and formation energy", "of": {"defect": "Er on Zr's site"}, "series": ["Guests on Zr's site in HfZrO4 (P-1)", "Er on Zr's site in different crystals"], "results": {"r²SCAN": {"method": {"name": "r²SCAN supercell at one k-point, searched from several starting structures in PBEsol, corrected for its size, and set against HSE06's band edges, with the energies of the states that are stable or nearly so from a larger supercell of 144 atoms, with the 4f electrons of Er held in the core, as many as Er³⁺ has", "program": "VASP 6.6.1 for the supercells and the alignment of the band edges, and our DFT code for the host's permittivities, gap in HSE06 and competing phases, with our own scripts for the search, the relaxations and the size correction", "known_error": "As it's run here, 23 levels of single acceptors were 0.20 eV from measured ones on average, or 48% of their mean depth, and mostly too deep. It gave no value for 1 more, which may be the harder ones. The tests of the method as it's run here weren't blind: the calculation, and our rules for which values count, were refined after results on those cases had been seen, though nothing was fitted to them. With earlier builds and no larger supercell, a blind test missed our pass mark on 15 acceptors, whose depths were 0.20 eV from measured ones on average (75% of the mean depth), and mostly too large. Any level at which the 4f shell of Er gains or loses an electron is missing, and so is any charge that needs one. Localised holes have come out as much as 0.8 eV too deep, which for Zn in Ga₂O₃ was 108% of the measured depth. Formation energies were checked only for 8 interstitial 3d metals in Si, and were 0.43 eV (16%) from measured ones on average, and mostly too low.", "formation_energies": "They are VASP's, all raised by 0.39 eV, which is our DFT code's difference from it on single points at a charge of −1, each with its own elements. That is because VASP's PAW files here are lighter. The codes' difference can change with the guest's valence and bonds, so at another charge most of that shift may not apply."}, "values": {"host_band_gap_in_HSE06_eV": 5.38, "stable_charges": [1, 0, -1], "further_charges_may_be_stable": true, "transition_levels": [{"charges": "+1/0", "rests_on": "the carrier's orbital in the distorted cell without it, which avoids self-interaction", "above_valence_band_eV": 0.65, "below_conduction_band_eV": 4.72}, {"charges": "0/-1", "rests_on": "the carrier's orbital in the distorted cell without it, which avoids self-interaction", "above_valence_band_eV": 0.8, "below_conduction_band_eV": 4.58, "kind": "hole localised at the defect"}], "formation_energy_with_fermi_level_at_valence_band_top_eV": {"+1": 1.17, "0": 1.82, "-1": 2.62}, "formation_energy_with_fermi_level_in_mid_gap_eV": -0.07, "growth_for_these_energies": {"favours_the_defect": "most", "chemical_potentials_from_elements_at_0_K_eV": {"Er": -8.1, "Zr": -9.04}, "in_equilibrium_with": ["O₂ gas at 1000 K and 1 bar", "solid ZrO₂ from the Materials Project", "solid HfO₂ from the Materials Project", "solid Er₄Hf₃O₁₂ (structure by analogy)"]}, "unpaired_electrons_outside_4f_shells": {"+1": 0, "0": 1, "-1": 0}, "capture_of_a_carrier": {"charge_before": 0, "captures": "electron", "zero_phonon_line_eV": 4.58, "relaxation_energy_eV": 1.04, "mean_phonon_energy_meV": 49, "huang_rhys_factor": 21.4, "classical_barrier_to_nonradiative_capture_eV": 3.03, "emission_peak_if_radiative_eV": 3.54, "emission_width_at_300_K_eV": 0.62}}, "bader_charges": {"method": "Bader's partition of r²SCAN's density in our DFT code, on VASP's structures and spins, in units of e. They are usually much smaller than formal charges.", "by_the_cell's_charge": {"+3": {"guest": 2.21, "atom_that_it_replaces": 2.69, "nearest_neighbours": [{"element": "O", "count": 7, "mean_charge": -1.1, "in_the_perfect_crystal": -1.36}]}, "+1": {"guest": 2.2, "atom_that_it_replaces": 2.69, "nearest_neighbours": [{"element": "O", "count": 7, "mean_charge": -1.19, "in_the_perfect_crystal": -1.36}]}, "−1": {"guest": 2.2, "atom_that_it_replaces": 2.69, "nearest_neighbours": [{"element": "O", "count": 7, "mean_charge": -1.37, "in_the_perfect_crystal": -1.36}]}}}, "second_code": {"method": "Our DFT code repeated the stable states in r²SCAN as single points on VASP's structures and spins, with its own PAW files and its own energies of the elements. It then searched each for a lower electronic state, with the spin free and the atoms held. The structures, the band edges, any change in a larger supercell and any hydrogen-like estimate are taken from the first calculation, so those aren't checked. For a localised carrier only the closed shell at its structure was repeated, since its energy is taken from that.", "levels_above_valence_band": {"(+1/0)": {"VASP_eV": 0.65, "dft_eV": 0.7, "difference_as_percent_of_the_gap": 0.8}, "(0/−1)": {"VASP_eV": 0.8, "dft_eV": 0.79, "difference_as_percent_of_the_gap": -0.3}}, "formation_energy_from_the_elements_in_mid_gap": {"VASP_eV": 0.49, "dft_eV": 0.88, "difference_as_percent": 80.2}, "search_by_charge": {"+3": "It found no state more than 0.05 eV lower.", "+1": "It found no state more than 0.05 eV lower.", "−1": "It found no state more than 0.05 eV lower."}}}, "HSE06": {"method": {"name": "HSE06 supercell at one k-point, with the atoms relaxed from where r²SCAN left them after a search in PBEsol, and corrected for its size, with r²SCAN's changes of energy in a larger supercell of 144 atoms, with the 4f electrons of Er held in the core, as many as Er³⁺ has", "program": "Our DFT code, after the semilocal runs in VASP 6.6.1, with our own scripts for the search, the relaxations and the size correction", "known_error": "As it's run here, 22 levels of single acceptors were 0.12 eV from measured ones on average, or 29% of their mean depth. It gave no value for 2 more, which may be the harder ones. The tests of the method as it's run here weren't blind: the calculation, and our rules for which values count, were refined after results on those cases had been seen, though nothing was fitted to them. Any level at which the 4f shell of Er gains or loses an electron is missing, and so is any charge that needs one. It usually binds a localised hole less deeply than the study in r²SCAN does."}, "values": {"host_band_gap_eV": 5.45, "stable_charges": [1, -1], "further_charges_may_be_stable": true, "transition_levels": [{"charges": "+1/-1", "above_valence_band_eV": 0.86, "below_conduction_band_eV": 4.59}]}}, "DD-RSH-CAM": {"method": {"name": "DD-RSH-CAM supercell at one k-point, with the atoms relaxed from where r²SCAN left them after a search in PBEsol, and corrected for its size, with r²SCAN's changes of energy in a larger supercell of 144 atoms, with the 4f electrons of Er held in the core, as many as Er³⁺ has", "program": "Our DFT code, after the semilocal runs in VASP 6.6.1, with our own scripts for the search, the relaxations and the size correction", "known_error": "As it's run here, 20 levels of single acceptors were 0.53 eV from measured ones on average, or 122% of their mean depth, and mostly too deep. We count that as a miss. It gave no value for 4 more, which may be the harder ones. The tests of the method as it's run here weren't blind: the calculation, and our rules for which values count, were refined after results on those cases had been seen, though nothing was fitted to them. Any level at which the 4f shell of Er gains or loses an electron is missing, and so is any charge that needs one. Localised holes have come out over 1 eV too deep, which for Li in MgO is over 150% of the measured depth."}, "values": {"host_band_gap_eV": 6.53, "stable_charges": [1, -1], "further_charges_may_be_stable": true, "transition_levels": [{"charges": "+1/-1", "above_valence_band_eV": 1.57, "below_conduction_band_eV": 4.95}]}}}, "formation_energy_from_the_elements_in_mid_gap": {"about": "The guest comes from its element at 0 K, and any atom that it replaces returns to its own, so no compound limits their chemical potentials. The Fermi level is in the middle of HSE06's gap, and each method has its own lowest charge there. The elements have r²SCAN's structures and magnetic orders in each method, but for weak moments and moves worth under 0.05 eV, and any change that r²SCAN found in a larger supercell is added in each. Unless it's noted otherwise, the r²SCAN and rev-vdW-DF2 values are VASP's, shifted by our DFT code's difference from it on single points in r²SCAN. The HSE06 value comes from the same code and supercells as its levels, with no dispersion forces. The rev-vdW-DF2 value comes from single points in VASP on r²SCAN's structures and spins, at each charge within 0.5 eV of the lowest in r²SCAN. HSE06's and rev-vdW-DF2's formation energies haven't been checked against measurements. HSE06's value rests on elemental Zr, and a hybrid is poorly suited to a metal with partly filled d bands. The shift of VASP's values is 0.39 eV upwards. The 4f electrons of Er are held in the core, in the metal too, which may move all these values alike by some tenths of an eV.", "r²SCAN": {"program": "VASP, shifted towards our DFT code", "charge": -1, "energy_eV": 0.88}, "HSE06": {"program": "our DFT code", "charge": -1, "energy_eV": 1.0, "by_charge_with_fermi_level_at_valence_band_top_eV": {"+1": 2.0, "−1": 3.72}}, "rev-vdW-DF2": {"program": "VASP, shifted towards our DFT code", "charge": -1, "energy_eV": 0.82}, "agreement": {"on_the_sign": "they agree", "spread_eV": 0.18, "spread_as_percent_of_the_mean_size": 20}}, "explaining_quantities": {"about": "These are for the first supercell, and the charges that came out stable, except those whose energy is only an estimate. Each functional relaxes from the last one's structure, and stops once it's predicted to gain under 8 meV more (16 in r²SCAN, after its first step), so distances may be a few hundredths of an Å off its own minimum, or still the last one's. One k-point can split bonds that should be equal, by as much as 6% for a soft centre in a narrow gap, and so a splitting of that size doesn't show a real distortion. A guest's move off its site may be false too. Orbitals are Kohn–Sham ones at the supercell's one k-point, which misses the band edges, and count from that functional's own valence-band top with no correction for the cell's charge, so they aren't transition levels. The nearest atoms needn't all be bonded.", "host_band_edges_on_r²SCAN's_structure_with_the_mean_potentials_aligned": {"r²SCAN": {"valence_band_top_eV": 0.0, "conduction_band_bottom_eV": 4.29}, "HSE06": {"valence_band_top_eV": -0.7, "conduction_band_bottom_eV": 4.68}}, "host_static_permittivity_in_r²SCAN_principal_values": [15.5, 19.6, 21.4], "r²SCAN": {"moments_and_shares": "within VASP's atomic spheres", "nearest_atoms_of_the_replaced_atom_Å": {"O": [2.06, 2.07, 2.15, 2.16, 2.18, 2.26, 2.27]}, "by_charge": {"+3": {"is_settled": false, "nearest_atoms_Å": {"O": [2.13, 2.19, 2.21, 2.23, 2.26, 2.27, 2.38]}, "guest_off_its_site_Å": 0.21, "largest_move_of_a_host_atom_Å": 1.22, "the_cell's_moment_μB": 0, "highest_filled_orbital": {"eV": -0.17, "percent_on_the_guest": 0}, "lowest_empty_orbital": {"eV": 3.5, "percent_on_the_guest": 1}}, "+1": {"no_atom_moved_in_this_functional": true, "nearest_atoms_Å": {"O": [2.15, 2.16, 2.21, 2.21, 2.28, 2.28, 2.34]}, "guest_off_its_site_Å": 0.19, "largest_move_of_a_host_atom_Å": 0.96, "the_cell's_moment_μB": 0, "highest_filled_orbital": {"eV": -0.03, "percent_on_the_guest": 1}, "lowest_empty_orbital": {"eV": 3.52, "percent_on_the_guest": 0}}, "0": {"nearest_atoms_Å": {"O": [2.15, 2.21, 2.25, 2.25, 2.26, 2.26, 2.33]}, "guest_off_its_site_Å": 0.11, "largest_move_of_a_host_atom_Å": 0.13, "percent_of_the_trapped_carrier_on_the_guest": 2}, "-1": {"no_atom_moved_in_this_functional": true, "nearest_atoms_Å": {"O": [2.16, 2.16, 2.23, 2.25, 2.28, 2.32, 2.33]}, "guest_off_its_site_Å": 0.03, "largest_move_of_a_host_atom_Å": 0.1, "the_cell's_moment_μB": 0, "highest_filled_orbital": {"eV": -0.01, "percent_on_the_guest": 0}, "lowest_empty_orbital": {"eV": 4.52, "percent_on_the_guest": 0}}}}, "HSE06": {"moments_and_shares": "Hirshfeld's and Voronoi's, in our DFT code", "nearest_atoms_of_the_replaced_atom_Å": {"O": [2.05, 2.06, 2.14, 2.16, 2.26, 2.27]}, "by_charge": {"+3": {"is_settled": false, "nearest_atoms_Å": {"O": [2.15, 2.21, 2.23, 2.24, 2.27, 2.28, 2.37]}, "guest_off_its_site_Å": 0.21, "largest_move_of_a_host_atom_Å": 1.23, "the_cell's_moment_μB": 0, "highest_filled_orbital": {"eV": -0.17, "percent_on_the_guest": 0}, "lowest_empty_orbital": {"eV": 5.26, "percent_on_the_guest": 2}}, "+1": {"nearest_atoms_Å": {"O": [2.22, 2.23, 2.29, 2.3, 2.34]}, "guest_off_its_site_Å": 0.2, "largest_move_of_a_host_atom_Å": 0.99, "the_cell's_moment_μB": 0, "highest_filled_orbital": {"eV": -0.03, "percent_on_the_guest": 0}, "lowest_empty_orbital": {"eV": 5.24, "percent_on_the_guest": 1}}, "-1": {"nearest_atoms_Å": {"O": [2.18, 2.18, 2.25, 2.27, 2.29, 2.34, 2.35]}, "guest_off_its_site_Å": 0.04, "largest_move_of_a_host_atom_Å": 0.13, "the_cell's_moment_μB": 0, "highest_filled_orbital": {"eV": -0.02, "percent_on_the_guest": 0}, "lowest_empty_orbital": {"eV": 5.7, "percent_on_the_guest": 0}}}}, "DD-RSH-CAM": {"moments_and_shares": "Hirshfeld's and Voronoi's, in our DFT code", "nearest_atoms_of_the_replaced_atom_Å": {"O": [2.05, 2.06, 2.13, 2.15, 2.16, 2.26, 2.28]}, "by_charge": {"+3": {"is_settled": false, "nearest_atoms_Å": {"O": [2.15, 2.21, 2.23, 2.25, 2.26, 2.27, 2.36]}, "guest_off_its_site_Å": 0.21, "largest_move_of_a_host_atom_Å": 1.23, "the_cell's_moment_μB": 0, "highest_filled_orbital": {"eV": -0.17, "percent_on_the_guest": 0}, "lowest_empty_orbital": {"eV": 6.39, "percent_on_the_guest": 3}}, "+1": {"nearest_atoms_Å": {"O": [2.21, 2.23, 2.29, 2.29, 2.33]}, "guest_off_its_site_Å": 0.2, "largest_move_of_a_host_atom_Å": 1.01, "the_cell's_moment_μB": 0, "highest_filled_orbital": {"eV": -0.02, "percent_on_the_guest": 0}, "lowest_empty_orbital": {"eV": 6.52, "percent_on_the_guest": 1}}, "-1": {"nearest_atoms_Å": {"O": [2.25, 2.27, 2.29, 2.35, 2.36]}, "guest_off_its_site_Å": 0.04, "largest_move_of_a_host_atom_Å": 0.13, "the_cell's_moment_μB": 0, "highest_filled_orbital": {"eV": -0.02, "percent_on_the_guest": 0}, "lowest_empty_orbital": {"eV": 6.79, "percent_on_the_guest": 0}}}}}, "structure": {"host": {"relaxed_in": "r²SCAN", "relaxed_by": "our DFT code", "cell": {"a": 5.133, "b": 5.204, "c": 5.312, "alpha": 89.89, "beta": 80.57, "gamma": 89.85}, "sites": [["Hf", "2i", 0.2229, 0.4587, 0.2084], ["Zr", "2i", 0.2246, 0.0427, 0.7095], ["O", "2i", 0.0505, 0.7554, 0.9784], ["O", "2i", 0.052, 0.7403, 0.4782], ["O", "2i", 0.4289, 0.167, 0.3435], ["O", "2i", 0.4318, 0.3345, 0.8447]], "starting_structure": "an ordered model of a disordered alloy, made by putting other elements into a structure from the Materials Project or the Crystallography Open Database and relaxing it with the learned potential PET-OMat"}, "defect_in_r²SCAN": {"supercell_vectors_Å": [[-6.006, 5.199, -5.218], [-6.042, -5.209, -5.214], [-3.35, 0.023, 10.493]], "the_16_nearest_atoms_from_the_guest_by_charge_Å": {"+3, not settled": [["O", -0.64, -1.47, 1.41], ["O", -0.87, 1.23, 1.59], ["O", -1.02, -1.46, -1.31], ["O", 1.13, 0.89, -1.7], ["O", -1.49, 1.27, -1.13], ["O", 1.19, 1.85, -0.53], ["O", 2.09, -0.81, 0.82], ["Hf", -2.15, -2.5, 0.34], ["O", 2.11, -1.63, 2.08], ["Zr", -1.65, -0.31, 2.99], ["Hf", -2.06, 2.73, 0.32], ["Zr", -2.61, -0.36, -2.31], ["Hf", -0.32, 2.36, -2.61], ["O", -3.37, -1.06, -0.47], ["Hf", 0.48, 2.39, 2.66], ["O", 1.39, -1.68, -2.89]], "+1": [["O", -0.64, -1.43, 1.48], ["O", 1.92, -0.93, -0.33], ["O", -1.07, -1.45, -1.27], ["O", 1.24, 1.82, -0.26], ["O", -0.91, 1.26, 1.66], ["O", -1.52, 1.31, -1.09], ["O", 1.13, 1.22, -1.64], ["Hf", -2.17, -2.48, 0.42], ["Zr", 2.66, -0.32, -2.19], ["Hf", -2.08, 2.76, 0.4], ["Zr", -2.64, -0.31, -2.25], ["Zr", -1.69, -0.28, 3.05], ["O", -3.35, -0.99, -0.36], ["Hf", -0.43, 2.4, -2.62], ["O", 1.3, -1.67, -2.94], ["Hf", 0.45, 2.41, 2.73]], "0": [["O", 1.89, -1.0, -0.26], ["O", -0.66, -1.49, 1.49], ["O", 0.81, 0.78, -1.95], ["O", 1.32, 1.66, 0.75], ["O", -1.1, -1.55, -1.21], ["O", -1.59, 1.27, -1.0], ["O", -1.07, 1.19, 1.7], ["Zr", 2.5, -0.35, -2.17], ["Hf", -2.2, -2.54, 0.47], ["Zr", -2.63, -0.34, -2.16], ["Hf", -0.39, 2.25, -2.6], ["Hf", -2.16, 2.68, 0.45], ["O", -3.34, -0.99, -0.22], ["Zr", -1.73, -0.35, 3.06], ["Hf", 0.48, 2.3, 2.68], ["O", 1.32, -1.89, -2.87]], "-1": [["O", 1.83, -1.09, -0.32], ["O", 1.22, 1.62, 0.74], ["O", -0.7, -1.53, 1.47], ["O", 0.75, 0.69, -2.01], ["O", -1.64, 1.21, -1.03], ["O", -1.14, -1.61, -1.23], ["O", -1.16, 1.12, 1.69], ["Zr", 2.45, -0.43, -2.21], ["Hf", 0.46, 2.2, 2.6], ["Hf", -2.19, 2.61, 0.43], ["Hf", -2.23, -2.58, 0.45], ["Hf", -0.44, 2.18, -2.63], ["Zr", -2.66, -0.41, -2.18], ["Zr", -1.78, -0.41, 3.05], ["O", -3.39, -1.05, -0.24], ["O", 2.15, -1.94, 2.32]]}}}, "notes": {"on all the methods": ["Charges from +3 to −1 were calculated, in a supercell of 72 atoms whose images lie 9.5 Å apart. There, at one mean-value k-point, away from Γ, VASP relaxed 100 defect structures with PBEsol, and then, with r²SCAN, the best at each charge that the defect held. A relaxation stops, often at its first step in the second functional, once it is predicted to gain under 4 meV more in the first or 8 meV in the second (16 after its first step), and that gain is counted. One that runs out of steps may have up to 50 meV left. The size correction (after Kumagai and Oba) uses a static permittivity of 16 to 21 by axis. Of the structures in PBEsol, 16 began from random distortions, at charges of +1 and −1, and eleven of these came to no usable end. Where PBEsol left other forms near the best there, the lowest few were relaxed in r²SCAN too. Last, at +3 and +1, 32 in PBEsol began with two of the host's O atoms joined, which led to a lower state at a charge of +3. That stage, with its finds carried to nearby charges, lowered the first supercell's own state by 3.05 eV at +3.", "The 4f electrons of Er are held in the core, so any band edge, level or trapping that they would bring is left out.", "This Er has no valence electron left to give once the defect's charge is −1, so at +1 and +3 the further holes are on the host's atoms.", "Only the nearest neighbours are listed, so longer bonds may be left out.", "Every value leaves out spin–orbit coupling, which in r²SCAN hardly changes the host's gap.", "The host was relaxed with its symmetry kept. On a coarser k-mesh that both codes took, VASP's gap with the supercell's PAW files differs from our DFT code's in HSE06 by −0.027 eV (−0.5%), and in DD-RSH-CAM by −0.047 eV (−0.7%). The conduction-band bottom is set by our DFT code's gap, so depths below it from VASP's cells would change by as much against VASP's own.", "DD-RSH-CAM's share of exact exchange comes from the electronic permittivity in r²SCAN, and wasn't made self-consistent. Fitted to the screening in the random-phase approximation on r²SCAN's bands, its inverse range is 1.49 Å⁻¹.", "The search can still miss a lower structure. In 91 settled defects of a random sample, twelve further random starting structures at each charge that they held lowered the least energy at some Fermi level by over 0.1 eV in 11, in r²SCAN's first supercell. The median of those falls was 0.4 eV (17% of the gap), and the largest 1.9 eV. Counting unstable charges too, 27 of 424 states fell by over 0.1 eV. This record's values include no such further random structures.", "To scale any error here, 0.1 eV is 1.9% of this crystal's gap in HSE06. The tests and other runs of ours that the methods' notes cite mostly used earlier builds of the programs."], "on r²SCAN": ["Aligned by the mean electrostatic potential, HSE06's valence-band top lies 0.70 eV below r²SCAN's, and its conduction-band bottom 0.39 eV above r²SCAN's, whose gap is 4.29 eV with the supercell's settings. Unless it is said below, a deep level stays put while those edges move, so its depth changes by that edge's shift.", "With r²SCAN, VASP also relaxed the states that are stable or nearly so in a larger supercell, of 144 atoms whose images lie 12.4 Å apart, and corrected them likewise. That changed their energies by +0.25 eV at +3, +0.07 eV at +1, −0.01 eV at 0 with the hole trapped and −0.01 eV at −1. The results include those changes, while the structures and the relaxation that follows a capture are the first cell's. Any other charge takes the change of the nearest one that was repeated without a trapped carrier. Counting from the valence-band top, the first cell alone gave (+3/+1) unsettled at 0.50 eV; (+1/0) at 0.73 eV; (0/−1) at 0.80 eV.", "At the level (0/−1) the hole is localised on a single O (one with 1 Er and 2 Hf neighbours). Its energy is taken from the orbital that it empties, in the distorted cell with that orbital filled, since r²SCAN would spread it out, and moves with the valence-band top from r²SCAN to HSE06.", "At a charge of −1, it has 7 O at 2.16 to 2.33 Å, where Zr had 7 O at 2.05 to 2.27 Å. At a charge of +1, it has 7 O at 2.15 to 2.34 Å, where Zr had 7 O at 2.05 to 2.27 Å, and one O atom has moved 1.0 Å off its site, and two O have formed a bond of 1.51 Å. At a charge of +3, it has 7 O at 2.13 to 2.38 Å, where Zr had 7 O at 2.05 to 2.27 Å, and 2 O atoms have moved 1.2 Å off their sites, and two O have formed a bond of 1.50 Å. At a charge of 0 the defect has the localised hole. 68% of its orbital is on one O, with 7% on another O nearby. The first O's 2 bonds to Hf, of 1.99 to 2.09 Å, lengthen by 0.11 Å, and its bond to Er, of 2.16 Å, lengthens by 0.09 Å.", "At a charge of 0 the defect can capture an electron from the conduction-band bottom, which frees 4.58 eV. The atoms then move, by 2.7 amu^½ Å in mass-weighted distance, and give 1.04 eV to phonons, so the emission peaks at 3.54 eV. Of that relaxation, 0.33 eV is the correction for the cell's size, mostly for the ions' polarisation beyond it. The motion and its forces are only those within the cell. By the forces that set off that motion, the phonons' mean energy is 49 meV, and so the Huang–Rhys factor is 21. That makes the band 0.53 eV wide at half its height in the cold, and 0.62 eV at 300 K. The two states' parabolas cross 3.0 eV up, which is the classical barrier to capture without light. Any error in HSE06's gap passes into these energies. Stiff modes rule the phonons' mean energy, so the Huang–Rhys factor is a lower bound. This isn't the light of a transition within Er's own d or f shells, which wasn't calculated. The electron is taken from its band's edge, though by this method it first traps itself in this crystal, by 0.17 eV, which would lower the zero-phonon line by as much. In our tests of an earlier version of this method in GaN, emission peaks were 0.15 to 0.9 eV too low, or 4 to 26% of its gap.", "These further numbers aren't settled. A state at a charge of +2 isn't counted, since some of the charge is in a band. If it is counted, then by r²SCAN's own states, at +3, +2, +1 and −1, without the trapped one, the metastable (+3/+2) lies 1.06 eV above the valence-band top. A carrier in a wide orbital is counted from its band edge there, and moves with it from r²SCAN to HSE06. The energy of so spread a hole depends on the cell. At its one k-point, the perfect crystal's highest filled level lies 0.05 eV below the valence-band top.", "At a charge of +3, but for the move of the valence-band top to HSE06's, holes are bound hardly more deeply than in the perfect crystal, if at all, and may lie on the host. So that charge isn't counted. By this method a hole also traps itself in the perfect crystal, by 0.35 eV, so no more than the rest of its depth binds it to the defect. Whether a charge more positive than +1 is stable isn't known, since that turns on an energy that this method can't give.", "These numbers aren't settled, and are only for information. With the Fermi level at the valence-band top, the formation energy came out at 0.34 eV at a charge of +3. Counted from the valence-band top, the runs put the level (+3/+1) at 0.41 eV.", "O₂ is taken as no richer than at 1000 K and 1 bar, and all else is at 0 K. With the Fermi level less than 2.76 eV below the conduction-band bottom its energy is below zero, so it would form until it had pushed the Fermi level back.", "The charge 0 is stable by only 0.07 eV, which is within this method's error, so it may not be stable at all. HSE06 often makes so wide a gap too narrow, by a few tenths of an eV or, in the widest, by over 2 eV, so levels may lie further from one edge or both than is given, and one just inside the true gap may be missed. The edges' error also passes into the formation energies of charged states, and of those with a shallow or localised carrier.", "The chemical potentials rest on energies at 0 K in r²SCAN, by our DFT code, of the elements, the host and any competing phases, each relaxed within its symmetry and searched for lower magnetic states in small cells. Those phases were picked from lists of known and predicted crystals by earlier calculations and learned potentials' estimates, so one may have been missed. Unmeasured cells that seem to be only the host with a little of the guest weren't counted.", "The potentials depend on a compound of which our lists have no measured structure. If it isn't really so stable, the defect would usually cost less.", "In our DFT code's runs too the 4f electrons of Er were held in the core, which can put a potential that is counted from the metal some tenths of an eV off.", "Between the charges +3 and +1 this Er's Bader charge changes by only 0.01 e, so the carriers that make that difference probably lie mostly on the host's atoms.", "Between the charges +1 and −1 this Er's Bader charge changes by only 0.01 e, so the carriers that make that difference probably lie mostly on the host's atoms."], "on HSE06": ["Our DFT code then relaxed the perfect cell and four of the defect's structures in HSE06, on the same lattice. The perfect cell's atoms moved by up to 0.02 Å, which gained 0.10 eV, and the defect's structures were given the same moves beforehand. The valence-band top and the gap of 5.45 eV are HSE06's by our DFT code for the crystal's own cell, whose atoms were relaxed likewise, but on a k-mesh and with its symmetry kept. That widened the gap by 0.07 eV.", "The study in r²SCAN has these doubts. At a charge of +3, but for the move of the valence-band top to HSE06's, holes are bound hardly more deeply than in the perfect crystal, if at all, and may lie on the host. So that charge isn't counted. By this method a hole also traps itself in the perfect crystal, by 0.35 eV, so no more than the rest of its depth binds it to the defect. Whether a charge more positive than +1 is stable isn't known, since that turns on an energy that this method can't give. The hybrid started only from its structures, so a level beside a charge of +3 isn't settled here either.", "At a charge of +3, some of the holes are in a bond between the host's own O atoms. In HSE06 the lowest such bond that we found in the perfect crystal, calculated likewise, has its own level (+2/0) 0.58 eV above the valence-band top. The defect's state in HSE06 lies about as low as it would with such holes in such bonds far away, so they are taken as the host's, and that method counts no charge from +3 up. Whether a charge more positive than +1 is stable isn't known.", "At each structure's end our DFT code searched for a lower electronic state, with the net spin free. The atoms were held in that search, so it can miss a state that is lower only once they have moved. For the states that count it found none more than 0.03 eV lower.", "With r²SCAN, VASP also relaxed the states that are stable or nearly so in a larger supercell, of 144 atoms whose images lie 12.4 Å apart, and corrected them likewise. That changed their energies by +0.25 eV at +3, +0.07 eV at +1, −0.01 eV at 0 and −0.01 eV at −1. HSE06 wasn't run in that cell, and its energies at those charges are given the same changes. Any other charge takes the change of the nearest one that was repeated without a trapped carrier. Where its own hole is spread and not trapped, that state takes the change of the one without it.", "As the Fermi level rises through the gap, the defect's charge seems to go from +3 to +1, then −1. (+3/+1) isn't settled: at a charge of +2, its electron might trap itself in so polar a crystal, and no distortion that would trap it was calculated. Whatever that state's energy, the charges +3 and +1 cross 0.58 eV above the valence-band top and 4.87 eV below the conduction-band bottom. The charge of +1 may not be stable at all, since the state at a charge of +2 may lie lower. (+1/−1) lies 0.86 eV above the valence-band top and 4.59 eV below the conduction-band bottom. It takes more than one electron at once (negative U), and there the charge 0 lies 0.34 eV higher.", "Counting from the valence-band top, the study from r²SCAN's energies, in HSE06's gap of 5.38 eV on r²SCAN's structure, has (+3/+1) unsettled at 0.41 eV; (+1/0) at 0.65 eV; (0/−1) at 0.80 eV. That study's energy at a charge of 0 isn't plain r²SCAN's, whose self-interaction tends to spread a carrier. The trapped hole's energy is taken from its orbital, as calculated in the same structure without that carrier. Not all of that study's levels are settled.", "At a charge of −1, it has 7 O at 2.18 to 2.35 Å, where Zr had 7 O at 2.04 to 2.27 Å. At a charge of +3, it has 7 O at 2.15 to 2.37 Å, where Zr had 7 O at 2.04 to 2.27 Å, and 2 O atoms have moved 1.2 Å off their sites, and two O have formed a bond of 1.45 Å.", "The defect's own relaxation in HSE06 gained 0.08 eV at +3, 0.05 eV at +1, 0.03 eV at 0 and 0.02 eV at −1. With self-interaction taken out, the study in r²SCAN traps a hole 0.80 eV from the valence-band top, at a charge of 0. Methods can differ by half an eV or more on such a carrier, even on one structure.", "The following capture's numbers are only for information, and aren't settled, since one of its two states isn't counted as stable. At a charge of 0 the defect can capture an electron from the conduction-band bottom, which frees 4.93 eV. The atoms then move, by 3.0 amu^½ Å in mass-weighted distance, and give 1.21 eV to phonons, so the emission peaks at 3.72 eV. Of that relaxation, 0.35 eV is the correction for the cell's size, mostly for the ions' polarisation beyond it. The motion and its forces are only those within the cell. By the forces that set off that motion, the phonons' mean energy is 48 meV, and so the Huang–Rhys factor is 25. That makes the band 0.57 eV wide at half its height in the cold, and 0.66 eV at 300 K. The two states' parabolas cross 2.9 eV up, which is the classical barrier to capture without light. Any error in HSE06's gap passes into these energies. This capture is at the level (0/−1), 0.52 eV above the valence-band top and 4.93 eV below the conduction-band bottom. That isn't among the levels above, since the state at a charge of 0 misses being stable by 0.34 eV where it comes nearest. In that state, with one unpaired electron and 75% of the atoms' spin on one O, it has 7 O at 2.16 to 2.34 Å, where Zr had 7 O at 2.04 to 2.27 Å.", "HSE06 often makes so wide a gap too narrow, by a few tenths of an eV or, in the widest, by over 2 eV, so levels may lie further from one edge or both than is given, and one just inside the true gap may be missed."], "on DD-RSH-CAM": ["Our DFT code then relaxed the perfect cell and four of the defect's structures in DD-RSH-CAM, on the same lattice. The perfect cell's atoms moved by up to 0.06 Å, which gained 0.20 eV, and the defect's structures were given the same moves beforehand. The valence-band top and the gap of 6.53 eV are DD-RSH-CAM's by our DFT code for the crystal's own cell, whose atoms were relaxed likewise, but on a k-mesh and with its symmetry kept. That widened the gap by 0.14 eV. DD-RSH-CAM's share of exact exchange falls from 100% at short range to 21% at long range, which is the inverse of the crystal's electronic permittivity, and is half way between at 0.3 Å. Where a band edge is made of d levels whose shell isn't full, DD-RSH-CAM's gap can be far too wide: by 1 to 3 eV in the monoxides from MnO to NiO (Liu et al., 2020, J. Phys.: Condens. Matter 32, 015502). In our tests it is 0.7 eV too wide in TiO₂, whose shell is empty, and in LiCoO₂, whose cobalt has no moment, it is 6.5 eV where HSE06 gives 4.2.", "The study in r²SCAN has these doubts. At a charge of +3, but for the move of the valence-band top to HSE06's, holes are bound hardly more deeply than in the perfect crystal, if at all, and may lie on the host. So that charge isn't counted. By this method a hole also traps itself in the perfect crystal, by 0.35 eV, so no more than the rest of its depth binds it to the defect. Whether a charge more positive than +1 is stable isn't known, since that turns on an energy that this method can't give. The hybrid started only from its structures, so a level beside a charge of +3 isn't settled here either.", "At a charge of +3, some of the holes are in a bond between the host's own O atoms. In DD-RSH-CAM the lowest such bond that we found in the perfect crystal, calculated likewise, has its own level (+2/0) 1.29 eV above the valence-band top. The defect's state in DD-RSH-CAM lies about as low as it would with such holes in such bonds far away, so they are taken as the host's, and that method counts no charge from +3 up. Whether a charge more positive than +1 is stable isn't known.", "At each structure's end our DFT code searched for a lower electronic state, with the net spin free. The atoms were held in that search, so it can miss a state that is lower only once they have moved. For the states that count it found none more than 0.03 eV lower.", "With r²SCAN, VASP also relaxed the states that are stable or nearly so in a larger supercell, of 144 atoms whose images lie 12.4 Å apart, and corrected them likewise. That changed their energies by +0.25 eV at +3, +0.07 eV at +1, −0.01 eV at 0 and −0.01 eV at −1. DD-RSH-CAM wasn't run in that cell, and its energies at those charges are given the same changes. Any other charge takes the change of the nearest one that was repeated without a trapped carrier. Where its own hole is spread and not trapped, that state takes the change of the one without it.", "As the Fermi level rises through the gap, the defect's charge seems to go from +3 to +1, then −1. (+3/+1) isn't settled: at a charge of +2, its electron might trap itself in so polar a crystal, and no distortion that would trap it was calculated. Whatever that state's energy, the charges +3 and +1 cross 1.29 eV above the valence-band top and 5.24 eV below the conduction-band bottom. The charge of +1 may not be stable at all, since the state at a charge of +2 may lie lower. (+1/−1) lies 1.57 eV above the valence-band top and 4.95 eV below the conduction-band bottom. It takes more than one electron at once (negative U), and there the charge 0 lies 0.17 eV higher.", "Counting from the valence-band top, the study from r²SCAN's energies, in HSE06's gap of 5.4 eV, has (+3/+1) unsettled at 0.41 eV; (+1/0) at 0.65 eV; (0/−1) at 0.80 eV. That puts (+1/0) 4.73 eV and (0/−1) 4.58 eV below HSE06's conduction-band bottom. That study's energy at a charge of 0 isn't plain r²SCAN's, whose self-interaction tends to spread a carrier. The trapped hole's energy is taken from its orbital, as calculated in the same structure without that carrier. Not all of that study's levels are settled.", "At a charge of +3, it has 7 O at 2.15 to 2.36 Å, where Zr had 7 O at 2.04 to 2.28 Å, and 2 O atoms have moved 1.2 Å off their sites, and two O have formed a bond of 1.44 Å.", "The defect's own relaxation in DD-RSH-CAM gained 0.11 eV at +3, 0.08 eV at +1, 0.08 eV at 0 and 0.04 eV at −1. With self-interaction taken out, the study in r²SCAN traps a hole 0.80 eV from the valence-band top, at a charge of 0. Methods can differ by half an eV or more on such a carrier, even on one structure.", "The following capture's numbers are only for information, and aren't settled, since one of its two states isn't counted as stable. At a charge of 0 the defect can capture an electron from the conduction-band bottom, which frees 5.13 eV. The atoms then move, by 3.3 amu^½ Å in mass-weighted distance, and give 1.38 eV to phonons, so the emission peaks at 3.75 eV. Of that relaxation, 0.36 eV is the correction for the cell's size, mostly for the ions' polarisation beyond it. The motion and its forces are only those within the cell. By the forces that set off that motion, the phonons' mean energy is 47 meV, and so the Huang–Rhys factor is 29. That makes the band 0.60 eV wide at half its height in the cold, and 0.71 eV at 300 K. The two states' parabolas cross 2.6 eV up, which is the classical barrier to capture without light. Any error in DD-RSH-CAM's gap passes into these energies. This capture is at the level (0/−1), 1.40 eV above the valence-band top and 5.13 eV below the conduction-band bottom. That isn't among the levels above, since the state at a charge of 0 misses being stable by 0.17 eV where it comes nearest."]}, "run_times": ["HSE06 single point, with a search for lower states, in our DFT code, 2 runs (72 atoms): 163 to 518 s each on 8 vCPUs (AMD EPYC).", "HSE06 relaxation, with a search for lower states, in our DFT code, 5 runs (72 atoms): 307 to 1,510 s each on 8 vCPUs (AMD EPYC, Intel Xeon).", "HSE06 band edges of the host in our DFT code (12 atoms): 26 s on 16 vCPUs (AMD EPYC).", "HSE06 relaxation of the host's own cell in our DFT code (12 atoms): 180 s on 8 vCPUs (Intel Xeon).", "HSE06 band edges of the host in our DFT code (12 atoms): 40 s on 8 vCPUs (AMD EPYC).", "DD-RSH-CAM single point, with a search for lower states, in our DFT code, 2 runs (72 atoms): 422 to 738 s each on 8 vCPUs (AMD EPYC).", "DD-RSH-CAM relaxation, with a search for lower states, in our DFT code, 5 runs (72 atoms): 609 to 1,832 s each on 8 vCPUs (AMD EPYC, Intel Xeon).", "DD-RSH-CAM band edges of the host in our DFT code (12 atoms): 32 s on 16 vCPUs (AMD EPYC).", "DD-RSH-CAM relaxation of the host's own cell in our DFT code (12 atoms): 278 s on 8 vCPUs (Intel Xeon).", "DD-RSH-CAM band edges of the host in our DFT code (12 atoms): 132 s on 8 vCPUs (AMD EPYC).", "HSE06 single point of a reference in our DFT code, 2 runs (2 atoms): 30 to 41 s each on 8 vCPUs (AMD EPYC).", "r²SCAN single point, with a search for lower states, in our DFT code, 5 runs (72 atoms): 38 to 263 s each on 8 vCPUs (AMD EPYC, Intel Xeon).", "r²SCAN single point of a reference in our DFT code, 2 runs (2 atoms): 5 to 8 s each on 8 vCPUs (AMD EPYC)."]}